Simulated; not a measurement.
{"formula": "LaY2MgAu4", "space_group": "R-3m", "property": "optical response and colour of a metal", "method": {"name": "r²SCAN", "program": "dft", "known_error": "In our tests on 21 metals, its reflectance near 633 nm missed the measured one by 4 percentage points in the median, but by 19 to 28 in copper, TiN and AuAl₂, and in an earlier test by 38 in VN."}, "notes": ["The spectrum is that of independent particles, without local fields or spin–orbit coupling. The free electrons' damping isn't calculated, but taken as 0.1 eV. The transitions between bands are smeared by 0.1 eV, and their lifetimes, which would smooth peaks and dips, are left out.", "A reflectance is a flat surface's at normal incidence, and the colour is that of its mirror reflection in daylight. They and ε are means over polarisations. The film is free-standing and has that mean ε, and the sunlight is AM1.5G. The sphere is far smaller than the wavelength, and a value for a range is a mean over photon energy.", "r²SCAN puts the filled d bands of Au too high, so any transitions from them begin too low, in a true metal by some tenths of an eV. r²SCAN misplaces the f levels of La, so the transitions from or to them are unreliable.", "The lowest plasmon is taken as the first energy at which ε₁ rises through zero with an ε₂ under 2, or under 5 if that zero is sharp. The strongest peak of energy loss can lie far higher. Over 8 eV ε₁ often grazes zero, so the plasmon can be many eV wide, and another zero could have counted. Its energy hasn't been tested against measurement."], "structure": {"cell": {"a": 4.986, "c": 25.822}, "sites": [["La", "3a", 0, 0, 0], ["Y", "6c", 0, 0, 0.2387], ["Mg", "3b", 0, 0, 0.5], ["Au", "6c", 0, 0, 0.122], ["Au", "6c", 0, 0, 0.3923]], "relaxed_in": "r²SCAN", "starting_structure": "a calculated one from the Alexandria database"}, "values": {"unscreened_plasma_energy_of_free_electrons_eV": 3.44, "least_unscreened_plasma_energy_over_polarisations_eV": 3.31, "polarisation_of_plasmon_and_onset": "none, as they are those of the mean ε", "lowest_plasmon_eV": 11.9, "interband_onset_eV": null, "reflectance_percent": {"450 nm": 43, "550 nm": 62, "633 nm": 69, "650 nm": 70}, "permittivity_at_633_nm": {"ε1": -12, "ε2": 13}, "interband_ε2": {"0.5 eV": 69, "0.75 eV": 64, "1 eV": 52, "1.25 eV": 37, "1.5 eV": 27, "2 eV": 12, "3 eV": 7.3, "5 eV": 6.3}, "plasmonic_quality_−ε1/ε2_at_633_nm": 0.94, "colour_CIELAB": {"L*": 83, "a*": 0, "b*": 17, "C*": 17}, "sunlight_absorbed_by_an_opaque_piece_percent": 36, "daylight_through_a_10_nm_film_percent": 39, "width_of_hyperbolic_range_eV": 0.0, "absorption_of_a_small_sphere_in_water_um2_per_um3": {"400 to 700 nm": 27, "700 to 1350 nm": 4.1}, "mean_interband_ε2_from_800_to_2500_nm": 49}, "ground_state": {"method": "r²SCAN", "program": "dft", "energy_above_hull_meV_per_atom": 49, "magnetic_order": "none"}, "notes_on_the_results": {"notes": ["The free electrons' plasma energy is 3.44 eV (3.3 across c and 3.7 along c). The mean ε₁ first rises through zero at 3.56 eV, but with an ε₂ of 6.2 that is too damped to count as a plasmon. The lowest zero that is sharp, or has little loss, is the plasmon at 11.90 eV.", "The mean ε₂ of the transitions between bands is already over 1 at 0.3 eV, the lowest energy that is looked at, so no onset is given. A clear window, in which it stays under 1 just above the plasmon, is looked for only where the plasmon lies under 5 eV.", "At 633 nm, depending on the polarisation, it reflects 66% across c and 75% along c, a contrast of 8 points by the unrounded values.", "The absorption of a small sphere of it in water has no strong, clear peak between 0.5 and 5 eV, but rises to 61 μm² per μm³ by 5 eV. The sphere's plasmon needs ε₁ near −3.5 and a small ε₂.", "From 2.81 eV to 3.96 eV, ε₁ is negative for one polarisation and positive for another, and that is the widest of several such stretches. But to count as hyperbolic it has to be larger in size than ε₂ in both, and no such range is 0.05 eV wide. Within that stretch it comes nearest at 3.64 eV, where ε is 1.3 + 7.1i across c and −1.8 + 4.6i along c."]}, "run_times": {"this_property": ["r²SCAN single point with independent-particle optics (8 atoms, 392 k-points, 135 bands, k·p interpolation between the k-points): 93 s on 4 vCPUs (AMD EPYC)."]}}